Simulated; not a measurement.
{"formula": "Ba4Ag3Sn", "space_group": "Pmm2", "property": "optical response and colour of a metal", "method": {"name": "r²SCAN", "program": "dft", "known_error": "In our tests on 21 metals, its reflectance near 633 nm missed the measured one by 4 percentage points in the median, but by 19 to 28 in copper, TiN and AuAl₂, and in an earlier test by 38 in VN."}, "notes": ["The spectrum is that of independent particles, without local fields or spin–orbit coupling. The free electrons' damping isn't calculated, but taken as 0.1 eV. The transitions between bands are smeared by 0.1 eV, and their lifetimes, which would smooth peaks and dips, are left out.", "A reflectance is a flat surface's at normal incidence, and the colour is that of its mirror reflection in daylight. They and ε are means over polarisations. The film is free-standing and has that mean ε, and the sunlight is AM1.5G. The sphere is far smaller than the wavelength, and a value for a range is a mean over photon energy. The dip is the lowest clear local minimum from 390 to 750 nm, and its place is only rough.", "r²SCAN puts the filled d bands of Ag too high, so any transitions from them begin too low, in a true metal by some tenths of an eV.", "The lowest plasmon is taken as the first energy at which ε₁ rises through zero with an ε₂ under 2, or under 5 if that zero is sharp. The strongest peak of energy loss can lie far higher."], "structure": {"cell": {"a": 4.938, "b": 4.976, "c": 12.199}, "sites": [["Ba", "1a", 0, 0, 0], ["Ba", "1b", 0, 0.5, 0.2786], ["Ba", "1c", 0.5, 0, 0.4995], ["Ba", "1d", 0.5, 0.5, 0.7783], ["Ag", "1a", 0, 0, 0.6978], ["Ag", "1b", 0, 0.5, 0.5764], ["Ag", "1c", 0.5, 0, 0.2005], ["Sn", "1d", 0.5, 0.5, 0.0727]], "relaxed_in": "r²SCAN", "starting_structure": "a calculated one from the Alexandria database"}, "values": {"unscreened_plasma_energy_of_free_electrons_eV": 2.27, "least_unscreened_plasma_energy_over_polarisations_eV": 1.38, "polarisation_of_plasmon_and_onset": "along b", "lowest_plasmon_eV": 7.89, "interband_onset_eV": null, "reflectance_percent": {"450 nm": 36, "550 nm": 46, "633 nm": 52, "650 nm": 53}, "permittivity_at_633_nm": {"ε1": -3.4, "ε2": 10}, "dip_in_reflectance": {"wavelength_nm": 440, "reflectance_percent": 36}, "interband_ε2": {"0.5 eV": 45, "0.75 eV": 27, "1 eV": 21, "1.25 eV": 19, "1.5 eV": 19, "2 eV": 9.7, "3 eV": 6.7, "5 eV": 4.5}, "plasmonic_quality_−ε1/ε2_at_633_nm": 0.34, "colour_CIELAB": {"L*": 74, "a*": 1, "b*": 11, "C*": 11}, "sunlight_absorbed_by_an_opaque_piece_percent": 49, "daylight_through_a_10_nm_film_percent": 45, "width_of_hyperbolic_range_eV": 0.0, "absorption_of_a_small_sphere_in_water_um2_per_um3": {"400 to 700 nm": 30, "700 to 1350 nm": 8.1}, "mean_interband_ε2_from_800_to_2500_nm": 25}, "ground_state": {"method": "r²SCAN", "program": "dft", "energy_above_hull_meV_per_atom": 76, "magnetic_order": "none"}, "notes_on_the_results": {"notes": ["The free electrons' plasma energy is 2.27 eV (2.4 along a, 2.8 along b and 1.4 along c). The plasmon is given for light polarised along b, where the crystal conducts best. That polarisation's ε₁ first rises through zero at 3.20 eV, but with an ε₂ of 5.4 that is too damped to count as a plasmon. The lowest zero that is sharp, or has little loss, is the plasmon at 7.89 eV. By axis, the lowest plasmons are: none under 8 eV (a zero at 1.15 eV is too damped) along a, 7.89 eV (a zero at 3.20 eV is too damped) along b and 7.91 eV (a zero at 0.12 eV is too damped) along c.", "For light polarised along b, the ε₂ of the transitions between bands is already over 1 at 0.3 eV, the lowest energy that is looked at, so no onset is given. A clear window, in which it stays under 1 just above the plasmon, is looked for only where the plasmon lies under 5 eV.", "At 633 nm, by axis, ε is 0.31 + 11i along a, −5.4 + 8.0i along b and −5.2 + 12i along c. Depending on the polarisation, it reflects 43% along a, 57% along b and 56% along c, a contrast of 14 points.", "The absorption of a small sphere of it in water has no strong, clear peak between 0.5 and 5 eV, but rises to 78 μm² per μm³ by 5 eV. The sphere's plasmon needs ε₁ near −3.5 and a small ε₂.", "From 2.52 eV to 5.19 eV, ε₁ is negative for one polarisation and positive for another, and that is the widest of several such stretches. But to count as hyperbolic it has to be larger in size than ε₂ in both, and no such range is 0.05 eV wide. Within that stretch it comes nearest at 3.04 eV, where ε is 1.7 + 5.7i along a, −0.45 + 5.6i along b and −3.0 + 8.5i along c."]}, "run_times": {"this_property": ["r²SCAN single point with independent-particle optics (8 atoms, 196 k-points, 98-point k-mesh for the optics, 156 bands, k·p interpolation between the k-points): 2.4 min on 4 vCPUs (AMD EPYC)."]}}